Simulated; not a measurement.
{"material": "amorphous Ti₅₇Cu₃₃B₁₀", "family": "amorphous metals", "design": {"base": "Ti", "second": "B", "second_percent": 10, "third": "Cu", "third_percent": 33, "fourth": null, "fourth_percent": 0}, "nominal_atomic_percent": {"B": 10.0, "Cu": 33.0, "Ti": 57.0}, "method": "One cell of this glass, which learned potentials quenched from the melt and DFT then relaxed. One cell's values scatter about the glass's. So fast a quench leaves more disorder than a real glass has, and the composition may really crystallise or unmix. VASP then calculated the cells in r²SCAN at one k-point, without spin. A cell counts as relaxed if no force is over 0.15 eV/Å. For the moduli, our DFT code relaxed the atoms of this cell further, to a tolerance of 0.01 eV/Å, in r²SCAN at one k-point, at VASP's volume and with spin treated as in VASP. No atom moved by more than 0.06 Å. Our DFT code then relaxed the atoms again under each of six strains, at ±1%. A cell gives no moduli if an atom then moves by over 0.15 Å. One k-point is coarse for a metal, so a finer mesh could move the moduli either way. The moduli are Voigt's averages, an upper bound. Neighbours are counted within the mean of their solid-angle shells (but within 0.4 Å of the sum of their covalent radii for a pair of B or P with B, Si, P or Ge), and their means are over the atoms. The mean bond length averages each kind of bond's median. The formation energy is from the elements' crystals and molecules, whose runs had their own cutoff and k-meshes, with no correction.", "check_against_measurements": {"summary": "Against measurements on amorphous metals, this method's mean error, and its root-mean-square error in a change, were: density 3% high and 9% (31 cases); Young's modulus 9% low and 17% (58 cases, and 2 with no value). Over amorphous materials of all sorts, they were 1% high and 2% for 50 bond lengths, and 1% high and 13% for 53 coordination numbers. No formation energy or thermal conductivity was compared. Magnetisations were compared almost only for alloys rich in Fe, Co and Ni. The spins start parallel, so a dilute alloy can keep a moment here and really be no ferromagnet, as Co₄₅Y₅₅ did, with 0.12 T. Moduli for which DFT relaxed the atoms under strain, as here, weren't compared with measurements. In those that were, a learned potential proposed how the atoms shift, which relaxes them less fully, and so gives stiffer values. So this record's method is probably further below measured moduli, on average, than that comparison shows.", "properties": {"density": {"bar": "missed, with an error in a change of 9%, against a bar of 5.5% and 80% for predicting no change", "least_change_taken_as_resolved": "10%"}, "Young's modulus": {"bar": "unchecked", "least_change_taken_as_resolved": "22%"}}}, "atoms_in_the_cell": {"B": 10, "Cu": 32, "Ti": 56}, "density_g_per_cm3": 5.752, "youngs_modulus_gpa": 84.739, "mean_coordination": 11.939, "mean_bond_length_angstrom": 2.704, "formation_energy_ev_per_atom": -0.069, "bulk_modulus_gpa": 131.705, "shear_modulus_gpa": 30.421, "failures": [], "structure_from_the_learned_potential": {"cubic_cell_side_angstrom": 11.174, "positions_angstrom": {"B": [[4.831, 9.583, 8.628], [3.894, 8.947, 5.461], [7.028, 1.086, 11.169], [10.447, 6.1, 2.979], [9.894, 1.664, 2.701], [10.957, 2.845, 3.183], [4.632, 2.768, 9.967], [9.303, 0.599, 4.135], [5.79, 1.43, 9.925], [5.743, 5.51, 4.303]], "Cu": [[9.881, 8.667, 0.684], [11.149, 2.954, 6.674], [2.944, 1.301, 3.688], [10.51, 8.738, 7.084], [8.293, 2.971, 6.963], [4.433, 8.857, 1.341], [7.233, 9.689, 8.882], [0.767, 4.38, 8.408], [5.422, 1.784, 3.485], [2.133, 7.871, 0.943], [1.861, 5.542, 6.055], [5.65, 0.272, 8.041], [1.785, 8.307, 5.805], [11.167, 3.819, 10.925], [2.596, 5.362, 1.012], [1.62, 1.066, 6.83], [8.108, 10.483, 0.17], [0.915, 4.137, 2.112], [9.127, 8.17, 3.179], [2.947, 2.782, 1.856], [8.401, 7.97, 5.476], [8.472, 10.091, 6.797], [4.207, 6.897, 10.972], [0.71, 6.868, 7.616], [2.202, 10.585, 4.996], [0.29, 8.27, 2.591], [4.689, 4.284, 0.636], [2.169, 3.157, 5.454], [6.006, 10.763, 2.019], [6.476, 5.902, 0.048], [1.227, 10.592, 2.746], [8.81, 4.81, 10.986]], "Ti": [[6.679, 4.313, 2.45], [1.791, 6.183, 3.372], [3.518, 10.49, 7.055], [2.82, 8.686, 3.336], [8.511, 6.413, 1.627], [6.441, 3.542, 5.174], [9.384, 1.625, 0.15], [5.865, 2.823, 7.965], [8.443, 7.622, 7.859], [2.078, 6.042, 9.765], [4.284, 4.623, 6.5], [10.659, 9.901, 4.866], [3.234, 11.136, 1.283], [3.543, 7.704, 7.641], [7.764, 10.049, 4.077], [10.823, 7.161, 4.985], [9.83, 10.379, 9.382], [9.687, 5.236, 6.77], [6.871, 8.469, 1.378], [5.942, 9.18, 6.534], [0.087, 6.311, 0.837], [4.612, 6.368, 2.287], [0.861, 10.332, 0.025], [9.495, 3.968, 2.072], [7.518, 5.166, 8.653], [6.118, 7.871, 3.937], [1.142, 10.014, 8.155], [2.911, 3.014, 8.077], [7.668, 1.409, 2.424], [2.446, 3.236, 10.661], [9.106, 2.826, 4.592], [4.329, 1.798, 5.912], [4.834, 10.58, 4.221], [10.183, 5.988, 9.392], [8.424, 5.611, 4.276], [3.959, 6.772, 4.969], [5.03, 1.793, 0.887], [3.991, 4.018, 3.741], [6.944, 3.266, 10.664], [6.383, 6.324, 6.448], [0.69, 1.655, 1.386], [11.172, 4.521, 4.565], [5.818, 7.554, 9.073], [0.566, 1.405, 9.332], [0.295, 8.151, 9.791], [10.012, 0.802, 6.77], [3.469, 0.726, 9.648], [7.921, 1.079, 9.001], [3.149, 9.099, 10.068], [7.084, 0.925, 5.708], [5.585, 10.42, 10.652], [4.671, 4.946, 9.309], [0.419, 1.234, 4.417], [8.229, 7.696, 10.404], [9.883, 10.629, 2.205], [9.657, 3.244, 8.971]]}}, "structure_relaxed_by_dft": {"cubic_cell_side_angstrom": 11.166, "positions_angstrom": {"B": [[4.836, 9.53, 8.574], [3.672, 9.06, 5.519], [7.013, 1.078, 11.166], [10.416, 6.166, 3.002], [9.88, 1.676, 2.707], [11.027, 2.824, 3.121], [4.614, 2.774, 9.961], [9.304, 0.618, 4.135], [5.776, 1.429, 9.9], [5.741, 5.461, 4.288]], "Cu": [[9.89, 8.648, 0.654], [0.02, 2.961, 6.671], [2.876, 1.173, 3.709], [10.514, 8.796, 7.099], [8.259, 2.958, 6.97], [4.453, 8.888, 1.373], [7.232, 9.642, 8.847], [0.802, 4.382, 8.418], [5.313, 1.671, 3.443], [2.124, 7.926, 0.946], [1.9, 5.577, 6.111], [5.689, 0.252, 8.034], [1.713, 8.254, 5.801], [0.018, 3.807, 10.959], [2.646, 5.396, 1.046], [1.642, 1.118, 6.828], [8.107, 10.467, 0.068], [1.068, 4.117, 2.156], [9.073, 8.179, 3.197], [3.011, 2.657, 1.879], [8.373, 8.003, 5.497], [8.432, 10.097, 6.817], [4.231, 6.926, 10.983], [0.623, 6.841, 7.617], [2.085, 10.545, 5.064], [0.231, 8.26, 2.612], [4.698, 4.289, 0.629], [2.166, 3.189, 5.415], [6.112, 10.826, 1.879], [6.478, 5.896, 0.011], [1.087, 10.605, 2.75], [8.789, 4.702, 11.039]], "Ti": [[6.682, 4.357, 2.425], [1.855, 6.252, 3.501], [3.509, 10.6, 7.099], [2.738, 8.745, 3.34], [8.538, 6.438, 1.603], [6.452, 3.438, 5.096], [9.348, 1.68, 0.211], [5.821, 2.822, 7.954], [8.486, 7.547, 7.858], [2.093, 6.049, 9.782], [4.271, 4.56, 6.421], [10.594, 9.878, 4.822], [3.236, 11.082, 1.346], [3.49, 7.757, 7.626], [7.72, 10.122, 4.073], [10.737, 7.142, 5.056], [9.859, 10.39, 9.325], [9.743, 5.178, 6.8], [6.874, 8.489, 1.339], [5.879, 9.17, 6.474], [0.174, 6.284, 0.889], [4.578, 6.411, 2.328], [0.825, 10.282, 0.042], [9.597, 4.038, 2.094], [7.523, 5.139, 8.607], [6.407, 7.675, 3.865], [1.139, 10.071, 8.172], [2.946, 2.998, 8.109], [7.652, 1.486, 2.531], [2.451, 3.25, 10.694], [9.161, 2.834, 4.617], [4.331, 1.811, 5.873], [4.866, 10.312, 4.041], [10.15, 5.93, 9.488], [8.469, 5.55, 4.282], [4.103, 6.947, 4.983], [5.047, 1.805, 0.856], [3.959, 4.05, 3.667], [6.892, 3.277, 10.602], [6.37, 6.312, 6.433], [0.712, 1.63, 1.391], [0.019, 4.551, 4.541], [5.799, 7.504, 9.003], [0.582, 1.384, 9.332], [0.299, 8.105, 9.757], [10.011, 0.804, 6.742], [3.447, 0.754, 9.745], [7.937, 1.115, 9.014], [3.11, 9.071, 10.031], [7.033, 0.887, 5.649], [5.571, 10.393, 10.57], [4.651, 4.946, 9.275], [0.369, 1.254, 4.456], [8.201, 7.711, 10.371], [9.712, 10.621, 2.184], [9.704, 3.221, 8.96]]}}, "run_times": ["tight r²SCAN relaxation in our DFT code, 6 runs (98 to 102 atoms): 32 to 82 s each on 16 vCPUs (AMD EPYC, Intel Xeon).", "r²SCAN relaxations in our DFT code at a strain of each sign, 12 runs (98 to 102 atoms): 69 to 293 s each on 16 vCPUs (AMD EPYC, Intel Xeon)."]}